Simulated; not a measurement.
{"kind": "the pinning of a ferroelectric domain wall by a point defect", "material": "AlN", "phase": "wurtzite (P6₃mc), whose non-polar parent has flat hexagonal layers. That phase is assumed, and needn't be the stable one, nor switch in practice", "condition": "on its own relaxed lattice", "wall": "180° wall on (10-10), the zigzag inversion boundary IDB*", "defect": "Gd in place of Al, neutral", "site": "at (0.333, 0.667, 0) of the non-polar parent's cell", "method": "Plane-wave PAW DFT at 0 K, with no applied field and no zero-point energy, in our DFT code, whose builds are named with the runs below. The main method is r²SCAN+rVV10, on whose forces the structures were relaxed. The periodic cell has 432 sites and two walls, and is 24 Å long. Its vectors are held at the clean cell's, midway through a step. The defect repeats every 12.4 Å along the wall, one to 185 Å², and every energy is for that area. One wall was put at 4 places, 2.7 Å apart. At each, the defect began on its own site, wherever the switching had carried that, and its diffusion wasn't searched. Deep in a domain the defect lies 7.2 Å or more from either wall. Each time DFT relaxed it, the learned potential PET-MAD then relaxed 11 shaken copies, and DFT tried the lowest other forms that it found, and those from the wall's other places, if any. A wall's stated distance leaves out any slide or lean of under a fifth of a step. At its lowest place, the host's moves and any empty site count from a clean cell whose wall lies only about there, which can shift them by 0.1 Å or more. A climbing elastic band joins each place to the next. It began on the clean wall's path, and on another too where PET-MAD found a lower one from other orders of the moving rows. The wall was held flat, so that all the rows of atoms in one plane reverse together, and PET-MAD proposed the band's steps. A wall that moves row by row meets lower barriers. The values in r²SCAN, PBEsol, LDA and HSE06 are single points on the main method's structures, stretched to each one's own lattice, which tend to agree better than separate relaxations would. Our DFT code's energies are on a shifted 2×2×1 k-mesh, at a cutoff of 540 eV (510 in HSE06). Its search for lower electronic states was on for each of those points, which were closed shells, without spin. Gd's 4f shell is held in the core, as in a 3+ ion.", "numerical_checks": "For 55 cases in AlN, GaN and ZnO, a cell of 1.5 or 2 times the area, with longer columns, changed 54 bindings by 0.012 eV on average (7% of their mean size, and 0.15 eV at most, though some under 0.04 eV rose by half or more), and one by 0.22 eV, or 46% (GaN's N vacancy with a charge of +3, which took another form in the wider cell). But the barrier through the defect, less the clean wall's, fell in 46 of the 47 that have one, on average by about 100% of its mean size, and in nine enough to change its sign. For three defects in PbTiO₃, at 2.25 times the area, those two changes were 27% and 87%. For six at HfO₂'s Pbca wall, at twice the area, they were 7% and 104%, and for a charged vacancy the second changed sign. At another of HfO₂'s (010) walls three bindings fell by 8 to 38%, most for a charged vacancy that had held the wall partway through a step. So barriers, and such bindings, hold only for the cell that is named. Other walls of fluorites, and the niobates, hadn't been compared so. In 16 cases VASP's bindings on the same structures differed by 4% on average. Three times as many shaken copies changed none of 15 defects in AlN, HfO₂ and PbTiO₃ by over 1 meV, but shakes can miss a lower form altogether. Only fluorites can have had such starts, and the method says if they did. ", "series": ["The 180° wall on (10-10), the zigzag inversion boundary IDB*, in AlN, on its own relaxed lattice, with a defect at (0.333, 0.667, 0) of the non-polar parent's cell, in a supercell of 432 sites, changing the defect", "The 180° wall on (10-10), the zigzag inversion boundary IDB*, in AlN, with Gd in place of Al, neutral, at (0.333, 0.667, 0) of the non-polar parent's cell, changing the cell's width"], "lab_check": "No measured barrier or binding energy was found, nor any directly measured wall energy, so those are unchecked. The main method met five of six marks on walls' structure and gap, which were set beforehand. At GaN's (10-10) wall one domain's Ga layers lie 7.5 pm along c from the other's N layers, against a measured 8 ± 1 (7% less), and the wall expands by 4.7 pm, against 0 ± 4, which is the miss (1.7% of the planes' spacing; Labat et al., doi:10.1021/acsnano.5b03857). That plane is lower than (11-20), as is seen. The gap there is unchanged within 0.4%, where luminescence suggests a fall of 0.55% (arXiv:1607.04036). That met its mark only barely, so small changes of a gap shouldn't be trusted. In GaN with 31% Sc, the steps between facing columns are 2% larger for the metals, and 15% smaller for N, than those imaged in a film that its authors modelled at that share (arXiv:2312.08645).", "frame": "The wall lies in the xy plane, with the domain A above it and B below, and a step moves it upwards, so that B grows. From the non-polar parent, A's cations are shifted against its anions towards +x, and B's towards −x, and at a 90° wall both towards +z as well. A row is a line of atoms along x.", "meanings": "The binding energy is how far the lowest of the wall's places lies below the defect deep in the domain that it prefers. It's about zero or negative for a defect that repels the wall. The highest climb is the largest rise from any place to a later one as the wall passes, where steps beyond those calculated are taken to have the clean barrier.", "binding_energy_eV": {"r²SCAN+rVV10": 0.044, "r²SCAN": 0.045, "PBEsol": 0.055, "LDA": 0.055, "HSE06": 0.048}, "energy_deep_in_B_less_that_deep_in_A_eV": {"r²SCAN+rVV10": 0.0, "r²SCAN": 0.0, "PBEsol": 0.0, "LDA": 0.0, "HSE06": 0.0}, "clean_wall's_barrier_eV": {"r²SCAN+rVV10": 6.034, "r²SCAN": 6.017, "PBEsol": 5.594, "LDA": 5.791, "HSE06": 5.947}, "barrier_of_the_step_through_the_defect_upwards_and_downwards_eV": {"r²SCAN+rVV10": [6.137, 5.989], "r²SCAN": [6.116, 5.979], "PBEsol": [5.665, 5.52], "LDA": [5.861, 5.708], "HSE06": [6.043, 5.893]}, "highest_climb_to_pass_the_defect_upwards_and_downwards_eV": {"r²SCAN+rVV10": [6.148, 6.104], "r²SCAN": [6.135, 6.091], "PBEsol": [5.665, 5.648], "LDA": [5.861, 5.846], "HSE06": [6.043, 5.995]}, "agreement": "The methods agree on the sign of the defect's binding energy to the wall, and span 20% of the largest value. The methods include one that is about zero for the barrier of the step through the defect, as the mean of its two directions, less the clean wall's, and span 120% of the largest value. The methods agree on the sign of the highest climb to pass the defect, in the harder direction, less the clean wall's barrier, and span 41% of the largest value.", "as_the_wall_passes": {"states": ["defect deep in A", "wall 3.6 Å below the defect", "top of band 1", "wall 0.9 Å below the defect", "top of band 2", "wall 1.8 Å above the defect", "top of band 3", "wall 4.5 Å above the defect", "defect deep in B"], "energies_eV": {"r²SCAN+rVV10": [0.0, -0.044, 5.996, -0.033, 6.104, 0.115, 5.993, 0.007, 0.0], "r²SCAN": [0.0, -0.045, 5.973, -0.025, 6.091, 0.112, 5.971, 0.008, 0.0], "PBEsol": [0.0, -0.034, 5.555, -0.055, 5.611, 0.091, 5.562, 0.006, 0.0], "LDA": [0.0, -0.036, 5.754, -0.055, 5.805, 0.097, 5.757, 0.006, 0.0], "HSE06": [0.0, -0.04, 5.887, -0.048, 5.995, 0.102, 5.901, 0.007, 0.0]}}, "in_r²SCAN+rVV10": {"clean_wall_energy_mJ_per_m2": 257, "single_domain": {"lattice_Å": {"a": 3.104, "c": 4.973}, "change_of_polarisation_as_the_wall_passes_by_Berry_phases_µC_per_cm2": 269.7}, "deep_in_A": {"Gd in place of Al": {"distances_to_the_nearest_counter_ions_Å": [2.18, 2.18, 2.19, 2.23, 2.94], "Bader_charge": 1.86}, "furthest_move_of_a_host_atom": "N, by 0.32 Å"}, "deep_in_B": {"Gd in place of Al": {"distances_to_the_nearest_counter_ions_Å": [2.18, 2.18, 2.19, 2.23, 2.94], "Bader_charge": 1.86}, "furthest_move_of_a_host_atom": "N, by 0.32 Å"}, "at_the_lowest_of_the_wall's_places": {"Gd in place of Al": {"distances_to_the_nearest_counter_ions_Å": [2.18, 2.18, 2.2, 2.23, 2.94], "Bader_charge": 1.86}, "furthest_move_of_a_host_atom": "N, by 0.36 Å"}}, "from_the_last_filled_level_to_the_first_empty_one_on_the_k-mesh_deep_in_A_deep_in_B_and_at_the_lowest_place_eV": {"r²SCAN+rVV10": [5.16, 5.16, 5.15], "HSE06": [5.93, 5.93, 5.92], "with_the_walls_and_no_defect": {"r²SCAN+rVV10": 5.18, "HSE06": 5.93}}, "structure_in_r²SCAN+rVV10": {"about": "The atoms within 3.9 Å of the defect at the lowest of the wall's places, in Å from it.", "atoms": ["Gd 0.000 0.000 0.000", "N -0.634 1.792 1.070", "N -0.634 -1.792 1.070", "N -0.662 0.000 -2.098", "N 2.225 0.000 0.021", "N -2.940 0.000 0.023", "Al -2.493 0.000 -1.860", "Al -2.485 1.614 0.962", "Al -2.485 -1.614 0.962", "Al 0.024 1.577 -2.728", "Al 0.024 -1.578 -2.728", "Al 0.049 3.171 0.051", "Al 0.050 -3.172 0.051", "Al 2.616 0.000 -1.815", "Al 2.613 1.576 0.937", "Al 2.613 -1.577 0.937", "Al 0.047 -1.604 2.778", "Al 0.047 1.604 2.778", "N -0.547 3.092 -1.762", "N -0.547 -3.093 -1.762", "N 1.955 1.546 -2.649", "N 1.955 -1.546 -2.649", "N -0.536 0.000 3.611", "N 1.952 3.100 0.027", "N 1.952 -3.101 0.027", "N 1.953 1.555 2.715", "N 1.953 -1.556 2.715"]}, "run_times": ["r²SCAN+rVV10 relaxation of the unit cell in our DFT code, with starts or steps proposed by the learned potential PET-MAD, and its Berry phases (4 atoms): 26 s on 8 vCPUs (AMD EPYC).", "r²SCAN+rVV10 relaxations and elastic bands of a clean wall in our DFT code, with starts or steps proposed by the learned potential PET-MAD (36 atoms): 259 s on 8 vCPUs (AMD EPYC).", "r²SCAN+rVV10 single points in our DFT code, with a search for lower electronic states (36 atoms): 39 s on 8 vCPUs (AMD EPYC).", "r²SCAN+rVV10 relaxations and elastic bands of the clean wall in the defect's cell, in our DFT code, with starts or steps proposed by the learned potential PET-MAD (432 atoms): 4,038 s on 32 vCPUs (AMD EPYC).", "r²SCAN+rVV10 relaxations of the defect with the wall at one place, in our DFT code, with starts or steps proposed by the learned potential PET-MAD, 6 runs (432 atoms): 403 to 1,386 s each on 16 vCPUs (AMD EPYC, Intel Xeon).", "r²SCAN+rVV10 relaxations in our DFT code, where the defect's forms at the wall's places differed, from each other's: 5 s on 16 vCPUs (AMD EPYC).", "r²SCAN+rVV10 elastic bands of one step of the wall, in our DFT code, with starts or steps proposed by the learned potential PET-MAD, 3 runs (432 atoms): 9,559 to 13,952 s each on 16 vCPUs (AMD EPYC, Intel Xeon 6975P-C, Intel Xeon Platinum 8488C).", "r²SCAN+rVV10 single points in our DFT code, with a search for lower electronic states, 2 runs (432 atoms): 626 to 3,747 s each on 16 vCPUs (AMD EPYC, AMD EPYC 9755).", "r²SCAN relaxation of the unit cell in our DFT code, with starts or steps proposed by the learned potential PET-MAD, and its Berry phases (4 atoms): 22 s on 8 vCPUs (AMD EPYC).", "r²SCAN single points in our DFT code, with a search for lower electronic states, 2 runs (432 atoms): 438 to 2,844 s each on 16 vCPUs (AMD EPYC, Intel Xeon 6975P-C).", "PBEsol relaxation of the unit cell in our DFT code, with starts or steps proposed by the learned potential PET-MAD, and its Berry phases (4 atoms): 20 s on 8 vCPUs (AMD EPYC).", "PBEsol single points in our DFT code, with a search for lower electronic states, 2 runs (432 atoms): 320 to 3,025 s each on 16 vCPUs (AMD EPYC, Intel Xeon 6975P-C).", "LDA relaxation of the unit cell in our DFT code, with starts or steps proposed by the learned potential PET-MAD, and its Berry phases (4 atoms): 17 s on 8 vCPUs (AMD EPYC).", "LDA single points in our DFT code, with a search for lower electronic states, 2 runs (432 atoms): 318 to 3,191 s each on 16 vCPUs (AMD EPYC, Intel Xeon Platinum 8488C).", "HSE06 relaxation of the unit cell in our DFT code, with starts or steps proposed by the learned potential PET-MAD (4 atoms): 19 s on 8 vCPUs (AMD EPYC).", "HSE06 single points in our DFT code, with a search for lower electronic states (432 atoms): 184 s on one H200.", "HSE06 single points in our DFT code, with a search for lower electronic states (432 atoms): 367 s on one H100."]}